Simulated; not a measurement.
{"formula": "TiSnSb", "space_group": "Fddd", "property": "Mössbauer parameters", "of": {"nucleus": "119Sn"}, "method": {"name": "r²SCAN", "program": "dft", "known_error": "In our tests its isomer shifts missed 27 measured ones by 0.12 mm/s on average, and its splittings were typically a quarter off, and too large for tin(II)."}, "notes": ["The parameters are for atoms at rest. Velocities are for the γ ray of 23.87 keV. The splitting has the sign of eQVzz, for the excited level's tabulated quadrupole moment Q of −132 mb (Stone, IAEA, INDC(NDS)-0833, 2021).", "The isomer shift is against CaSnO₃ or SnO₂, from the density at the nucleus by a straight line that is fitted to the measured shifts of 27 sites. How well it ranks similar crystals hasn't been tested.", "Spin–orbit coupling is left out, which can move the gradients at and beside Sn and Sb. In our tests it moved some heavy elements' by next to nothing, and Bi's in Bi₂Se₃ by over half.", "The remaining notes are on the crystal's structure and ground state.", "r²SCAN puts grey tin, the reference for Sn, about 0.1 eV per atom too far below white tin, the metal (against the real difference in Mehl et al., arXiv:2010.07168). So a metal's formation energy can be about 0.1 eV too high for each Sn atom, as our fit to measured intermetallics also finds, with a wide scatter. That changes its energy above the hull only where elemental Sn is a competing phase."], "structure": {"origin_choice": 2, "cell": {"a": 5.473, "b": 9.809, "c": 19.508}, "sites": [["Ti", "16g", 0.125, 0.125, 0.2514], ["Sn", "16f", 0.125, 0.2917, 0.125], ["Sb", "16g", 0.125, 0.125, 0.548]], "relaxed_in": "r²SCAN", "starting_structure": "a measured one from the Crystallography Open Database"}, "values": {"sites": {"Sn": {"isomer_shift_mm_per_s": 2.28, "quadrupole_splitting_mm_per_s": 2.56, "Vzz_1e21_V_per_m2": -30.2, "asymmetry": 0.38, "Vzz_axis": "at 21° to its shortest bond (to Ti)"}}}, "ground_state": {"method": "r²SCAN", "program": "dft", "energy_above_hull_meV_per_atom": 49, "magnetic_order": "none"}, "notes_on_the_results": {"notes": ["By Löwdin's projections, Sn's valence shell holds 1.55 s and 2.68 p electrons, of which the p orbital along the axis of Vzz holds 1.12 electrons, and the two across it 0.78 each on average. These counts move charge from anions to cations, so they compare only between sites with like neighbours, and to about 0.03 electron. In our tests such counts followed large changes of a gradient, but not always those of about 10%. In a few test crystals an s electron was worth about +3.6 mm/s of shift, and a p electron −0.4."]}, "run_times": {"this_property": ["r²SCAN single point with electric field gradients (12 atoms, 768 k-points): 17 s on 16 vCPUs (AMD EPYC).", "r²SCAN single point with electric field gradients (12 atoms, 324 k-points): 35 s on 4 vCPUs (AMD EPYC).", "r²SCAN single point (12 atoms, 324 k-points): 41 s on 4 vCPUs (AMD EPYC).", "Together these used 9.6 vCPU-minutes."]}}